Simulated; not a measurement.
{"material": "amorphous SiO₂/largely crystalline HfO₂ with an oxide layer of 75% Sn and 25% W", "family": "dipole layers between amorphous silica and largely crystalline hafnia", "design": {"dopant": "Sn", "codopant": "W", "share": 25}, "added_cations_1e14_per_cm2": {"Sn": 5.44, "W": 1.81}, "method": "Learned potentials made this structure. NEP89 quenched the two films, and PET-MAD relaxed them, and then, with every mass set to 25 u, melted the middle of the stack at 5000 K, held it at 3200 K for 4.5 ps, cooled it to 1400 K in 9 ps and then to 100 K, and relaxed it. r²SCAN at 500 eV (PAW, Γ point, dipole correction) then relaxed it for up to 12 steps, towards 0.12 eV/Å. Atoms tagged 0 stayed where the potentials put them, and those tagged 2 moved as one body. The undoped stacks' and crystalline oxides' values were calculated beforehand in the DFT code, with the same PAW files. A threshold shift is the vacuum step of a blank, which is the same stack with a layer of HfO₂, less this stack's.", "check_against_measurements": "This method missed its check: for six elements, differences between mean shifts were 0.32 V off, where 0.25 was allowed and predicting no change gives 0.44. That supports a large change's direction, and not its size. The other quantities are unchecked. No measured shift was compared for Sn. No measured shift was compared for W.", "limits": "There is no silicon channel, gate metal or fixed charge, and the layer was put at the interface by hand. The potentials have no explicit long-range electrostatics. PET-MAD's energies favour large dipoles more than r²SCAN's do, so it probably exaggerates differences between layers. The slab's free faces can set its gap. The melt's height is fixed by an assumed volume for each oxide, which the added thickness mostly repeats.", "note": "This is one small glass. Its step scatters from glass to glass by 0.6 to 1.2 V, depending on the layer, so only the mean of many is a prediction. A state's shares are as the DFT code divides it among the atoms, and another division would give other shares.", "zero_of_the_shifts": "The blank only adds HfO₂ to HfO₂, which should shift nothing, yet its vacuum step lies 0.26 ± 0.05 V from that of the stack with no layer, for an unknown cause. So the zero of these shifts is unsure by about that much, and those from the blank were mostly more negative than the measured ones. This layer's mean shift is negative from the blank and positive from the stack with no layer, so the calculation doesn't show which way it moves a threshold.", "threshold_shift_of_all_cells_V": {"mean": -0.111, "standard_error": 0.076, "cells": 116, "mean_from_the_stack_with_no_layer": 0.153}, "r2SCAN": {"vacuum_step_hafnia_less_silica_eV": -1.736, "slab_gap_eV": 3.082, "highest_filled_state_shares": {"O": 0.95, "Si": 0.0, "Hf": 0.04, "W": 0.0, "Sn": 0.0}, "lowest_empty_state_shares": {"O": 0.37, "Si": 0.0, "Hf": 0.05, "W": 0.56, "Sn": 0.01}, "threshold_shift_V": 0.322, "largest_force_left_eV_per_angstrom": 0.046, "dopants": {"Sn": {"effective_coordination_number": 5.15, "oxygen_bond_angstrom": 2.046, "share_of_its_oxygens_on_Si": 0.14, "share_of_its_oxygens_on_Hf": 0.82}, "W": {"effective_coordination_number": 4.63, "oxygen_bond_angstrom": 1.835, "share_of_its_oxygens_on_Si": 0.1, "share_of_its_oxygens_on_Hf": 0.6}}, "Si_O_Si_bridges": 45, "oxygens_on_one_Si": 6, "O_O_bonds": 0}, "structure_from_the_learned_potentials": {"cell_angstrom": [10.5, 10.5, 30.0], "elements": "O O O O O Si Si O Si Si Si O Si Si O O O Si O Si Si O O Si Si Si O O O O O Si O O O O O O O O Si O O O Si O O O O O O O O Si O O O Si Si O Si Si Si O Si O Si O O O O O Hf O O O Hf O Hf O O O O O O O Hf O O O Hf Hf O O O O Hf O O O O O O Hf Hf O Hf O Hf O O Hf O O Hf Hf O O Hf O Hf O Hf O Hf O Hf O O Hf O Hf O O Hf O O O O O O O Hf Hf O O O W O Sn Sn O Sn O O O O O O W O O O Sn O O O Sn O Sn", "tags": "10101100000011110010110100110001001100111010000101011100101101001011011021122222121211221221222121211111111222211122211221121112221212122121121111111111111111111111111111", "positions_angstrom": [[5.805, 0.016, 12.387], [6.463, 9.793, 5.452], [7.97, 5.654, 12.511], [7.145, 3.904, 5.832], [5.299, 5.687, 12.788], [9.358, 0.692, 9.216], [5.062, 9.721, 6.29], [4.737, 3.018, 6.376], [2.286, 0.317, 6.369], [1.471, 7.931, 7.638], [6.609, 5.971, 8.725], [3.157, 4.156, 8.105], [1.193, 6.207, 11.743], [9.165, 4.633, 12.096], [1.332, 8.193, 9.199], [2.937, 4.1, 13.38], [5.326, 6.929, 8.35], [5.747, 4.28, 6.567], [0.142, 7.394, 11.255], [3.699, 2.698, 7.565], [0.508, 8.76, 10.449], [3.369, 0.636, 10.843], [3.79, 0.089, 5.733], [5.398, 1.578, 12.774], [8.681, 3.822, 6.4], [6.807, 9.943, 8.719], [9.855, 9.819, 9.974], [4.19, 8.733, 11.25], [4.597, 8.189, 6.18], [6.177, 4.528, 8.118], [0.676, 4.201, 8.744], [3.945, 2.045, 10.324], [8.748, 3.639, 8.02], [8.982, 10.395, 5.512], [0.175, 5.132, 12.426], [6.608, 5.993, 10.349], [1.889, 9.407, 7.081], [8.011, 6.479, 8.004], [9.881, 2.066, 9.905], [7.724, 0.726, 9.176], [2.155, 4.31, 9.428], [4.516, 2.015, 8.784], [1.202, 1.507, 14.092], [9.978, 0.842, 7.728], [9.97, 1.032, 6.113], [5.452, 10.163, 7.829], [8.366, 7.775, 5.689], [5.14, 2.39, 11.376], [2.732, 6.909, 7.386], [9.366, 7.738, 18.783], [0.962, 0.732, 5.505], [7.98, 3.951, 15.157], [2.683, 3.081, 10.365], [3.05, 9.807, 11.71], [9.45, 2.54, 5.753], [2.49, 1.681, 7.243], [6.525, 7.905, 12.26], [7.912, 9.303, 6.03], [5.754, 9.117, 11.523], [6.469, 9.196, 10.078], [9.066, 6.73, 6.744], [6.567, 6.288, 11.969], [4.341, 6.862, 7.04], [4.889, 5.607, 6.136], [8.07, 2.702, 14.127], [9.337, 5.275, 6.062], [9.752, 3.577, 9.286], [6.624, 2.231, 13.581], [0.046, 7.358, 7.074], [2.023, 5.579, 10.449], [9.113, 4.443, 10.483], [7.828, 9.237, 7.664], [9.641, 9.404, 23.008], [8.844, 3.985, 18.568], [9.198, 2.472, 20.825], [0.254, 0.654, 22.729], [6.973, 7.653, 24.1], [5.822, 2.404, 24.539], [4.382, 2.402, 23.019], [3.013, 9.395, 24.481], [9.597, 9.273, 20.856], [0.569, 5.904, 24.545], [6.462, 6.997, 16.184], [5.822, 5.907, 24.539], [1.426, 3.773, 15.48], [6.578, 3.066, 20.304], [6.974, 4.154, 24.105], [3.012, 5.898, 24.493], [4.162, 5.857, 20.909], [0.255, 4.152, 22.732], [9.639, 2.404, 23.011], [3.222, 7.438, 20.144], [2.976, 0.652, 22.534], [5.502, 4.152, 22.723], [3.013, 2.394, 24.498], [9.064, 9.604, 16.14], [9.64, 5.904, 23.008], [3.51, 5.604, 18.548], [0.57, 2.401, 24.548], [9.452, 5.944, 20.721], [6.847, 5.859, 20.608], [10.076, 1.62, 17.033], [5.952, 4.942, 18.07], [4.817, 4.171, 19.846], [7.929, 7.96, 17.067], [2.254, 6.764, 12.84], [3.372, 9.485, 15.177], [5.503, 7.65, 22.713], [4.385, 5.9, 23.018], [2.979, 7.64, 22.533], [8.261, 2.407, 24.477], [7.934, 7.557, 20.422], [4.107, 2.409, 20.897], [1.254, 7.109, 19.508], [1.722, 7.649, 24.118], [1.72, 4.149, 24.124], [8.23, 4.154, 22.52], [4.169, 8.014, 18.396], [10.383, 5.761, 18.357], [8.229, 0.658, 22.52], [6.97, 0.654, 24.102], [8.784, 6.017, 17.042], [10.322, 2.234, 19.003], [8.261, 9.404, 24.469], [8.114, 4.352, 20.496], [0.913, 3.928, 18.608], [7.429, 1.091, 20.493], [2.977, 4.141, 22.54], [0.571, 9.401, 24.546], [4.386, 9.4, 23.011], [3.886, 3.126, 18.4], [1.722, 0.65, 24.12], [1.9, 9.303, 20.536], [0.258, 7.654, 22.724], [2.452, 4.302, 17.22], [5.822, 9.404, 24.532], [8.262, 5.908, 24.472], [0.45, 9.889, 18.311], [8.232, 7.652, 22.517], [8.595, 0.95, 18.901], [7.038, 9.522, 20.533], [5.5, 0.654, 22.717], [8.022, 0.792, 16.956], [5.569, 9.421, 19.072], [1.544, 9.755, 15.749], [3.274, 2.403, 16.154], [4.69, 0.072, 16.104], [0.378, 8.826, 19.636], [8.964, 3.22, 12.883], [4.765, 6.499, 17.103], [4.708, 1.547, 17.445], [3.93, 5.101, 15.833], [0.045, 0.437, 15.468], [6.782, 7.696, 18.756], [4.057, 1.759, 13.704], [3.647, 0.193, 18.6], [4.335, 9.227, 20.79], [1.25, 1.478, 20.005], [1.228, 5.934, 17.05], [2.518, 2.72, 14.472], [5.927, 0.915, 19.146], [3.199, 9.846, 13.304], [3.877, 7.558, 15.282], [7.508, 4.374, 16.99], [1.5, 9.546, 11.426], [6.635, 2.31, 16.918], [6.858, 9.741, 17.374], [3.706, 5.957, 13.938], [8.707, 1.365, 14.879], [3.009, 0.737, 20.409]]}, "structure_after_r2SCAN": {"cell_angstrom": [10.5, 10.5, 30.0], "elements": "O O O O O Si Si O Si Si Si O Si Si O O O Si O Si Si O O Si Si Si O O O O O Si O O O O O O O O Si O O O Si O O O O O O O O Si O O O Si Si O Si Si Si O Si O Si O O O O O Hf O O O Hf O Hf O O O O O O O Hf O O O Hf Hf O O O O Hf O O O O O O Hf Hf O Hf O Hf O O Hf O O Hf Hf O O Hf O Hf O Hf O Hf O Hf O O Hf O Hf O O Hf O O O O O O O Hf Hf O O O W O Sn Sn O Sn O O O O O O W O O O Sn O O O Sn O Sn", "tags": "10101100000011110010110100110001001100111010000101011100101101001011011021122222121211221221222121211111111222211122211221121112221212122121121111111111111111111111111111", "positions_angstrom": [[5.892, -0.007, 12.272], [6.463, 9.793, 5.452], [8.04, 5.656, 12.5], [7.145, 3.904, 5.832], [5.373, 5.589, 12.688], [9.352, 0.716, 9.217], [5.062, 9.721, 6.29], [4.737, 3.018, 6.376], [2.286, 0.317, 6.369], [1.471, 7.931, 7.638], [6.609, 5.971, 8.725], [3.157, 4.156, 8.105], [1.216, 6.226, 11.69], [9.22, 4.653, 12.009], [1.333, 8.207, 9.196], [2.988, 4.014, 13.124], [5.326, 6.929, 8.35], [5.747, 4.28, 6.567], [0.16, 7.428, 11.261], [3.699, 2.698, 7.565], [0.522, 8.789, 10.442], [3.401, 0.656, 10.834], [3.79, 0.089, 5.733], [5.513, 1.551, 12.654], [8.681, 3.822, 6.4], [6.807, 9.943, 8.719], [9.875, 9.861, 9.993], [4.234, 8.73, 11.126], [4.597, 8.189, 6.18], [6.177, 4.528, 8.118], [0.676, 4.201, 8.744], [3.96, 2.068, 10.31], [8.748, 3.639, 8.02], [8.982, 10.395, 5.512], [0.219, 5.142, 12.379], [6.658, 5.99, 10.334], [1.889, 9.407, 7.081], [8.011, 6.479, 8.004], [9.864, 2.095, 9.904], [7.715, 0.729, 9.185], [2.157, 4.312, 9.413], [4.516, 2.015, 8.784], [1.303, 1.429, 13.786], [9.978, 0.842, 7.728], [9.97, 1.032, 6.113], [5.452, 10.163, 7.829], [8.366, 7.775, 5.689], [5.209, 2.4, 11.295], [2.732, 6.909, 7.386], [9.587, 7.692, 18.423], [0.962, 0.732, 5.505], [8.274, 3.851, 14.913], [2.692, 3.092, 10.362], [3.109, 9.793, 11.642], [9.45, 2.54, 5.753], [2.49, 1.681, 7.243], [6.528, 7.87, 12.258], [7.912, 9.303, 6.03], [5.797, 9.072, 11.46], [6.549, 9.112, 10.041], [9.066, 6.73, 6.744], [6.633, 6.262, 11.939], [4.341, 6.862, 7.04], [4.889, 5.607, 6.136], [8.239, 2.603, 13.886], [9.337, 5.275, 6.062], [9.754, 3.595, 9.267], [6.748, 2.2, 13.439], [0.046, 7.358, 7.074], [2.038, 5.609, 10.396], [9.142, 4.554, 10.4], [7.828, 9.237, 7.664], [9.868, 9.326, 22.648], [9.063, 3.861, 18.223], [9.431, 2.381, 20.475], [0.48, 0.576, 22.368], [7.199, 7.576, 23.738], [6.048, 2.326, 24.178], [4.608, 2.324, 22.658], [3.24, 9.318, 24.12], [9.81, 9.213, 20.508], [0.796, 5.826, 24.184], [6.654, 6.872, 15.845], [6.048, 5.829, 24.178], [1.539, 3.688, 15.252], [6.81, 2.988, 19.961], [7.2, 4.077, 23.744], [3.238, 5.821, 24.132], [4.409, 5.812, 20.565], [0.481, 4.074, 22.371], [9.865, 2.326, 22.65], [3.423, 7.358, 19.78], [3.203, 0.574, 22.173], [5.728, 4.074, 22.362], [3.239, 2.316, 24.137], [9.279, 9.497, 15.814], [9.866, 5.826, 22.646], [3.71, 5.545, 18.25], [0.796, 2.323, 24.188], [9.679, 5.865, 20.343], [7.081, 5.76, 20.251], [10.272, 1.555, 16.684], [6.165, 4.859, 17.758], [5.059, 4.105, 19.548], [8.133, 7.858, 16.695], [2.305, 6.751, 12.776], [3.558, 9.363, 15.064], [5.73, 7.572, 22.352], [4.611, 5.822, 22.657], [3.206, 7.562, 22.172], [8.487, 2.33, 24.116], [8.14, 7.469, 20.053], [4.349, 2.314, 20.548], [1.464, 7.056, 19.134], [1.948, 7.571, 23.757], [1.946, 4.071, 23.764], [8.456, 4.076, 22.159], [4.384, 7.943, 18.037], [10.599, 5.68, 18.032], [8.456, 0.58, 22.158], [7.197, 0.577, 23.741], [8.978, 5.926, 16.752], [10.546, 2.114, 18.657], [8.487, 9.327, 24.108], [8.356, 4.257, 20.145], [1.113, 3.851, 18.334], [7.639, 1.007, 20.138], [3.203, 4.064, 22.18], [0.797, 9.324, 24.185], [4.613, 9.322, 22.65], [4.138, 3.081, 18.088], [1.948, 0.572, 23.759], [2.115, 9.219, 20.162], [0.484, 7.577, 22.363], [2.64, 4.186, 16.969], [6.048, 9.326, 24.171], [8.488, 5.83, 24.11], [0.625, 9.911, 18.015], [8.458, 7.574, 22.156], [8.803, 0.862, 18.556], [7.246, 9.439, 20.17], [5.726, 0.576, 22.356], [8.193, 0.706, 16.627], [5.786, 9.348, 18.7], [1.741, 9.723, 15.589], [3.31, 2.269, 15.956], [4.945, -0.004, 15.82], [0.574, 8.774, 19.278], [9.058, 3.155, 12.617], [4.97, 6.383, 16.793], [4.899, 1.5, 17.109], [4.119, 4.933, 15.568], [0.217, 0.324, 15.164], [6.991, 7.602, 18.401], [4.186, 1.718, 13.589], [3.862, 0.122, 18.25], [4.549, 9.163, 20.431], [1.509, 1.427, 19.665], [1.443, 5.842, 16.731], [2.601, 2.632, 14.23], [6.161, 0.841, 18.765], [3.341, 9.784, 13.225], [4.023, 7.416, 15.098], [7.721, 4.283, 16.699], [1.549, 9.547, 11.409], [6.833, 2.251, 16.586], [7.085, 9.63, 17.023], [3.754, 5.836, 13.758], [8.869, 1.237, 14.564], [3.245, 0.643, 20.06]]}, "run_times": ["melt and quench of 2 cells with the learned potential PET-MAD, 64 runs (170 atoms): 2,104 to 5,144 s each on 4 vCPUs (AMD EPYC, Intel Xeon).", "r²SCAN relaxation, 128 runs (170 atoms): 124 to 938 s each on 16 vCPUs (AMD EPYC, Intel Xeon).", "HSE06 single point, 3 runs (170 atoms): 432 to 1,078 s each on 16 vCPUs (AMD EPYC, Intel Xeon)."]}